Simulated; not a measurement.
{"formula": "Zr2Si", "space_group": "I4/mcm", "property": "a calculation that gave no result", "of": {"calculation": "a search for hops in a learned potential", "settings": {"ion": "Zr", "by": "vacancy"}}, "method": {"name": "a search for hops in a learned potential, for the crystal as relaxed in r²SCAN", "program": "UPET 0.3.1, and the DFT code"}, "structure": {"cell": {"a": 6.628, "c": 5.298}, "sites": [["Zr", "8h", 0.1575, 0.6575, 0], ["Si", "4a", 0, 0, 0.25]], "relaxed_in": "r²SCAN", "starting_structure": "a measured one from the Crystallography Open Database"}, "ground_state": {"method": "r²SCAN", "program": "dft", "energy_above_hull_meV_per_atom": 0, "magnetic_order": "none"}, "notes_on_the_results": {"notes": ["No barrier is given for Zr by vacancies in all three directions, since the lowest path that was found between Zr's own sites needs a hop of 3.37 Å, while Si's lie 2.83 Å from them, so that a cycle of jumps through those, which isn't tried, may be lower. So DFT had no sound path to calculate. The search ran in the learned potential PET-MAD, in a supercell of 48 atoms that repeats every 10.6 Å, with the crystal's lattice held. The vacancy and its saddles were then relaxed again in a cell of 288 atoms (18.4 Å), whose energies are given. Energies are counted from the vacancy's lowest form. The hops are one of 2.95 Å along ⟨110⟩, with its saddle at 1.14 eV; one of 3.17 Å, at 1.77 eV; one of 3.37 Å in the ac plane, at 2.97 eV; one of 3.53 Å in the ab plane, at 3.11 eV. As the potential relaxes them, without DFT, the hops that it followed to a saddle cross the crystal in all three directions at 2.97 eV, which fails a check and may be far off. That figure doesn't count as a value. Every barrier, place, length and energy here, but the perfect crystal's, comes from structures that the learned potential relaxed and DFT didn't. In the supercell the potential has 1.76 eV for the saddle that limits its own easiest path, and on the same structures, with no atom moved, a second potential, PET-OMat, has 1.87 eV."]}, "run_times": {"this_calculation": ["The learned potential PET-MAD, relaxations and nudged elastic bands for a vacancy's hops (47 atoms, at least 4 paths, minima and saddles relaxed again with 287 atoms): 68 s on 16 vCPUs (Intel Xeon)."]}}